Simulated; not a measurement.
{"formula": "CaPaNb2O8", "space_group": "I-4", "property": "magnetic ground state among collinear orders", "method": {"name": "r²SCAN", "program": "dft", "known_error": "On compounds of Ce, Yb and the actinides in our tests, it told rightly whether a magnet has a net moment or is an antiferromagnet in 29 of 41, and gave moments to 30 of 43 that have no magnetic order. Its competing phases and elements may have used any of our builds. Put on one zero, their energies agreed within 0.13 meV per atom in nine of ten, but about one magnetic run in fifty ended in another state."}, "notes": ["The moments are spins alone, and a site's is that within a sphere whose radius is about 0.4 of its atom's shortest bond.", "The values with spin–orbit coupling rest on a further run, with no atom moved and the spins started along c. All the others leave it out.", "Few compounds of Pa have been made, so a missing competing phase is likelier than usual.", "A partly filled 5f shell has several states in r²SCAN, and a calculation can end in one that is up to 0.1 eV per atom above the lowest, with another gap and another ranking of the magnetic orders.", "The moments on protactinium are the spins alone, without the orbital moment, which opposes the spin and is usually as large or larger. The real moments on protactinium, and their order, may be quite different, or they may vanish.", "r²SCAN puts the filled 5f levels of protactinium too high and the empty ones too low, so the real gap may be much wider than r²SCAN's, as it was by 1.5 to 2 eV in our tests of three dioxides.", "The ground state's two gaps alone don't show whether spin–orbit coupling has inverted the bands.", "With spin–orbit coupling a gap in r²SCAN is usually too narrow, unless the bands are inverted, so it needn't be nearer the real one than the gap without."], "caution": "Some of these results are doubtful; see the notes after them.", "structure": {"cell": {"a": 5.269, "c": 11.143}, "sites": [["Ca", "2a", 0, 0, 0], ["Pa", "2c", 0, 0.5, 0.25], ["Nb", "2b", 0, 0, 0.5], ["Nb", "2d", 0, 0.5, 0.75], ["O", "8g", 0.1712, 0.2445, 0.4086], ["O", "8g", 0.179, 0.747, 0.8366]], "relaxed_in": "r²SCAN", "starting_structure": "a calculated one from the Alexandria database"}, "values": {"magnetic_order": "antiferromagnetic", "kind_of_order_is_decided_in_this_method": true, "net_moment_μB_per_formula_unit": 0.0, "site_moments_μB": {"Pa": [0.78, -0.78]}, "with_spin_orbit": {"sizes_of_spin_moments_μB": {"Pa": 0.69}}, "without_it_on_the_same_k_points": {"sizes_of_spin_moments_μB": {"Pa": 0.78}}, "list_of_orders": [{"order": "the ground state's order (spins opposed in all of the Pa–Pa pairs at 5.27 Å and half at 6.70 Å)", "energy_meV_per_magnetic_atom": -2.7}, {"order": "spins opposed in half of the Pa–Pa pairs at 5.27 Å and half at 6.70 Å", "energy_meV_per_magnetic_atom": -1.1}, {"order": "parallel spins", "energy_meV_per_magnetic_atom": 0}, {"order": "spins opposed in none of the Pa–Pa pairs at 5.27 Å and all at 6.70 Å", "energy_meV_per_magnetic_atom": 0.7}]}, "ground_state": {"method": "r²SCAN", "program": "dft", "energy_above_hull_meV_per_atom": 41}, "notes_on_the_results": {"notes": ["By their coarse meshes of k-points, the list's energies can be several meV off.", "Spins are opposed in all of the Pa–Pa pairs at 5.27 Å and in half at 6.70 Å. The spins form alternating (110) layers, 3.7 Å apart.", "This is the lowest state found from five collinear starts. The list's distances and energies, per Pa, are from rougher runs with fewer k-points, on the structure relaxed from parallel spins. With the full k-points, and relaxed only where that promised a gain, this state lies 2.7 meV per Pa below parallel spins. Relaxing this order promised next to no gain, so its structure is the one to which the parallel start relaxed. The list leaves out the state without moments, which lies at +372."]}}